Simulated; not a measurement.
{"formula": "MgMn3C", "space_group": "P4mm", "property": "relaxed structure and formation energy", "method": {"name": "r²SCAN", "program": "dft", "known_error": "On magnetic metals in our tests, it missed measured formation enthalpies by 0.08 eV per atom and volumes by 2% on average. Its competing phases and elements may have used any of our builds. Put on one zero, their energies agreed within 0.13 meV per atom in nine of ten, but about one magnetic run in fifty ended in another state."}, "notes": ["A learned potential took the relaxation's first steps, and DFT finished it. No distortion of lower symmetry was looked for, except any that an order of spins or orbitals brings, so the crystal may be unstable against one.", "The hull is built from a list of measured and predicted phases of these elements, in the same method. Most of those were relaxed by a learned potential and then loosely by DFT, which in a few left the potential's cell as it was.", "In our tests the cohesive energies of 22 transition metals missed by 0.4 eV per atom on average, and a compound carries its elements' errors in proportion.", "The states at the Fermi level are averaged over about 0.1 eV.", "A label such as Mn1 counts that element's sites, in the structure's order.", "r²SCAN can give a metal moments that are too large, or that the real one lacks, and can choose the wrong order.", "r²SCAN's large moments on Mn made several metals' volumes over 5% too large in our tests."], "caution": "Some of these results are doubtful; see the notes after them.", "values": {"formation_energy_eV_per_atom": -0.055, "energy_above_hull_meV_per_atom": 6, "cohesive_energy_eV_per_atom": 3.86, "band_gap_eV": 0.0, "states_at_fermi_level_per_eV_per_atom": 0.34, "unenhanced_sommerfeld_coefficient_mJ_per_K2_per_mol_of_atoms": 0.81, "density_g_per_cm3": 4.99, "volume_Å3_per_atom": 13.39, "magnetic_order": "antiferromagnetic", "kind_of_order_is_decided_in_this_method": true, "net_moment_μB_per_formula_unit": 0.0, "dimensions_of_bonding": 3, "is_polar": true, "nearest_neighbours_Å": {"Mn–C": 1.94, "Mg–Mn": 2.83}, "neighbours": {"Mg": "12 Mn (4 at 2.83, 4 at 2.87 and 4 at 2.92 Å) [cuboctahedron]", "Mn1": "2 C at 1.94 and 1.99 Å (180° apart), 8 Mn (4 at 2.83 and 4 at 2.88 Å) and 4 Mg at 2.92 Å", "Mn2": "2 C at 2.06 Å (177° apart), 8 Mn (2 at 2.83, 2 at 2.88 and 4 at 2.92 Å) and 4 Mg (2 at 2.83 and 2 at 2.87 Å)", "C": "6 Mn (1 at 1.94, 1 at 1.99 and 4 at 2.06 Å) [CMn₆ octahedron]"}, "shortest_distances_of_other_pairs_Å": {"Mg–Mg": 3.94}, "lowest_mixture_of_other_formulas": [{"formula": "Mn4C", "space_group": "Pm-3m", "share_of_atoms": 0.5, "formation_energy_eV_per_atom": -0.076, "structure_is_from": "our own calculations"}, {"formula": "Mn2C", "space_group": "Pnnm", "share_of_atoms": 0.3, "formation_energy_eV_per_atom": -0.077, "structure_is_by_analogy": true}, {"formula": "Mg", "share_of_atoms": 0.2}], "energy_above_that_mixture_meV_per_atom": 6}, "structure": {"cell": {"a": 4.124, "c": 3.937}, "sites": [["Mg", "1a", 0, 0, 0], ["Mn", "1b", 0.5, 0.5, 0.0162], ["Mn", "2c", 0.5, 0, 0.5068], ["C", "1b", 0.5, 0.5, 0.5224]], "relaxed_in": "r²SCAN", "before_relaxation": {"source": "a calculated one from the Alexandria database", "space_group": "Pm-3m", "cell": {"a": 3.933}, "sites": [["Mg", "1a", 0, 0, 0], ["Mn", "3c", 0, 0.5, 0.5], ["C", "1b", 0.5, 0.5, 0.5]]}}, "notes_on_the_results": {"notes": ["The crystal's relaxation began in space group Pm-3m with 5 atoms in the primitive cell, and didn't keep that symmetry.", "The formation energy is relative to hcp Mg, antiferromagnetic δ-Mn (lower in r²SCAN than its usual form) and graphite.", "No other structure of this formula was found to lie lower.", "Against the structure on which the magnetic orders were first compared, the lowest one's relaxation strains the crystal by up to 3.0% and shifts atoms by up to 0.05 Å."]}, "run_times": {"relaxation_and_ground_state": ["The learned potential PET-OMat, first guess at the structure, which DFT may not use (5 atoms): 8 s on 4 vCPUs (AMD EPYC).", "r²SCAN single point, 11 runs (spin-polarised): from 6 s (5 atoms, 256 k-points) to 30 s (10 atoms, 432 k-points, light settings) on 4 vCPUs (Intel Xeon), summing to 2.5 min.", "r²SCAN single point, 3 runs (spin-polarised): from 11 s (20 atoms, 256 k-points, light settings) to 29 s (20 atoms, 432 k-points) on 16 vCPUs (Intel Xeon), summing to 58 s.", "r²SCAN relaxation (5 atoms, 686 k-points, spin-polarised, 6 steps): 17 s on 4 vCPUs (Intel Xeon).", "r²SCAN relaxation, 2 runs (spin-polarised, 6 steps): 16 s (10 atoms, 294 k-points) and 27 s (20 atoms, 200 k-points) on 16 vCPUs (Intel Xeon).", "r²SCAN single point with band energies (10 atoms, 864 k-points, bands at 165 k-points, spin-polarised): 46 s on 16 vCPUs (Intel Xeon).", "Together these used 51 vCPU-minutes."]}}